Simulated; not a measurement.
{"material": "amorphous W₇₉Si₂₁", "nominal_atomic_percent": {"Si": 21.0, "W": 79.0}, "how_its_cells_were_made": "The learned potential PET-MAD-S 1.6 cooled 6 melts of about 100 atoms (starting temperature 3200 to 3500 K) at 35 to 39 K/ps, with its pressure corrected to DFT's, to 45% of their starting temperature, and then to 300 K in a few ps. VASP, in r²SCAN at one k-point, without spin, then relaxed each glass's atoms and volume at 0 K. So fast a quench leaves more disorder than a real glass has, and the composition may really crystallise or unmix.", "cell": "Number 4 of 6. One cell's values scatter about the glass's.", "atoms_in_the_cell": {"Si": 21, "W": 79}, "structure": {"method": "A learned potential's quench, relaxed in r²SCAN by VASP.", "cubic_cell_side_angstrom": 11.588, "positions_angstrom": {"Si": [[2.95, 4.92, 5.82], [5.13, 2.03, 10.85], [10.77, 8.8, 9.44], [2.65, 2.29, 0.41], [4.72, 6.6, 2.98], [2.19, 8.99, 4.08], [0.8, 10.56, 10.06], [11.58, 5.97, 1.19], [3.08, 2.3, 3.07], [4.83, 6.8, 6.95], [7.81, 7.44, 0.72], [6.57, 3.35, 8.77], [11.58, 4.82, 8.67], [1.72, 10.61, 1.11], [1.23, 1.14, 5.0], [3.78, 0.2, 7.71], [3.39, 7.08, 10.03], [8.26, 1.29, 8.88], [0.67, 9.48, 7.47], [5.74, 10.51, 2.83], [10.74, 1.74, 6.68]], "W": [[1.25, 0.65, 7.97], [9.46, 9.18, 6.98], [6.03, 9.61, 0.39], [8.46, 8.92, 10.23], [10.44, 6.53, 10.49], [8.28, 9.85, 1.48], [5.35, 1.45, 3.27], [0.96, 1.4, 2.27], [7.42, 10.44, 8.35], [5.28, 11.24, 9.78], [8.98, 2.35, 11.44], [2.6, 7.86, 6.43], [7.91, 2.73, 2.32], [9.78, 0.54, 1.83], [10.32, 4.28, 6.37], [8.82, 4.56, 4.12], [2.44, 10.6, 5.95], [7.78, 6.43, 9.99], [3.82, 4.49, 10.98], [3.96, 2.52, 8.6], [9.05, 7.06, 5.21], [1.03, 7.28, 8.61], [10.31, 11.19, 8.61], [9.02, 5.07, 0.86], [5.37, 11.39, 5.35], [11.53, 8.19, 5.12], [11.23, 5.59, 3.67], [3.96, 8.88, 2.24], [0.66, 5.9, 6.27], [2.9, 5.29, 8.24], [5.44, 5.61, 9.16], [7.65, 5.25, 7.13], [4.61, 8.5, 4.82], [6.39, 6.23, 4.98], [7.26, 7.78, 7.59], [4.94, 3.33, 1.5], [5.22, 4.1, 6.67], [2.84, 9.57, 8.83], [1.84, 4.24, 1.81], [8.6, 11.45, 10.84], [2.28, 6.46, 3.8], [11.11, 11.02, 5.93], [6.94, 8.12, 3.11], [10.09, 1.64, 4.27], [9.0, 4.27, 9.35], [7.19, 9.35, 5.39], [1.32, 3.19, 7.07], [2.85, 6.66, 1.09], [1.16, 8.24, 11.19], [3.54, 9.29, 11.33], [6.65, 3.14, 4.7], [3.13, 11.35, 3.5], [5.54, 8.4, 9.58], [4.1, 0.2, 1.01], [6.86, 5.38, 2.36], [0.52, 8.29, 2.31], [9.53, 9.82, 4.0], [7.76, 0.21, 3.63], [1.67, 3.02, 9.76], [11.14, 3.89, 11.22], [10.77, 9.89, 0.53], [1.44, 5.55, 10.7], [3.69, 2.02, 5.69], [10.7, 3.26, 2.12], [5.0, 9.63, 7.28], [0.04, 1.01, 11.36], [6.76, 0.79, 0.93], [0.37, 10.72, 3.43], [5.36, 6.71, 0.35], [4.33, 4.32, 3.9], [10.67, 2.3, 9.08], [8.24, 2.76, 6.78], [9.64, 7.41, 2.5], [6.11, 1.21, 7.37], [6.8, 3.98, 11.26], [8.52, 0.17, 6.23], [9.89, 6.7, 7.85], [2.79, 0.47, 10.25], [1.28, 3.6, 4.4]]}}, "density": {"method": "The volume that VASP's r²SCAN gave after the learned potential's quench.", "known_error": "Against 31 measured amorphous metals it was 3% high on average, and its root-mean-square error in a change was 9%.", "g_per_cm3": 16.1}, "resistivity": {"method": "Calculated by the Kubo–Greenwood formula, in r²SCAN without spin, by our plane-wave PAW DFT code, at 500 eV on a shifted 3×3×3 mesh. The formula's delta function is broadened to a half-width of 0.1 eV at 1/e of its height. The conductivity is averaged over the axes. The structure is VASP's relaxed one, with no thermal motion, so the temperature enters only by the Fermi function. Spin–orbit coupling, localisation beyond the cell, and a real sample's impurities, voids and surfaces are left out.", "known_error": "It narrowly missed our bar on 93 measured amorphous metals with under 40% of Mn, Fe and Co. It was about 10% low on average, and the root-mean-square error of the logarithm was 26% (32% among films), against 53% for one constant. By a split made afterwards, the 71 that are based on transition metals give 21% against 28%, with 83% of clearly different pairs in the right order, where our bar is 85%. All ten that measure over 300 µΩ cm came out at 0.4 to 0.7 of that. Only one of the 93 held nitrogen, and none was a boride or phosphide of an early transition metal.", "cautions": ["Some of these results are doubtful; see the notes after them."], "at_300_k_microohm_cm": 152.0, "at_other_broadenings_microohm_cm": {"0.05 eV": 154.0, "0.2 eV": 154.0, "0.4 eV": 150.0}, "notes_on_the_results": {"cautions": ["In this cell, Bragg reflections are stronger than in most of our glasses, and such partial order can lower the resistivity.", "Among the checked alloys that were calculated at 100 to 200 µΩ cm, one constant did as well as this method (22%), so a small difference from another such alloy may not be real."]}}, "density_of_states": {"method": "Our sums over the same levels, in r²SCAN without spin, by our plane-wave PAW DFT code, each broadened by exp(−x²/s²) with s = 0.15 eV, and counting both spins.", "known_error": "It wasn't checked against measurements. A measured Sommerfeld coefficient is larger than the bare one, by the electrons' coupling to vibrations and spins.", "at_the_fermi_level_per_ev_and_atom": 0.56}, "run_times": ["r²SCAN ground state and Kubo–Greenwood sums in our DFT code (100 atoms): 208 s on 16 vCPUs (AMD EPYC)."]}